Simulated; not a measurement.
{"formula": "Rb2MoSe4", "space_group": "Pnma", "property": "band gap", "method": {"name": "HSE06, without phonons or spin–orbit coupling, but for the values that name the coupling", "program": "dft", "known_error": "In our tests on 150 semiconductors to which it gave 1 to 4 eV, HSE06 missed the measured gap by 0.3 eV on average, and was up to about 1 eV too narrow in ionic ones."}, "structure": {"cell": {"a": 9.979, "b": 7.208, "c": 12.709}, "sites": [["Rb", "4c", 0.0454, 0.25, 0.1583], ["Rb", "4c", 0.3393, 0.25, 0.889], ["Mo", "4c", 0.249, 0.25, 0.5732], ["Se", "4c", 0.2133, 0.25, 0.3934], ["Se", "4c", 0.477, 0.25, 0.6131], ["Se", "8d", 0.1477, 0.5074, 0.6454]], "relaxed_in": "r²SCAN+rVV10", "starting_structure": "a calculated one from the Materials Project"}, "values": {"band_gap_eV": 1.57, "gap_type": "direct", "valence_top_at": "Γ", "conduction_bottom_at": "Γ", "least_direct_gap_eV": 1.57, "band_gap_with_spin_orbit_eV": 1.55}, "ground_state": {"method": "r²SCAN+rVV10", "program": "dft", "energy_above_hull_meV_per_atom": 0, "band_gap_eV": 1.13, "magnetic_order": "none"}, "notes_on_the_results": {"notes": ["The gap with spin–orbit coupling is HSE06's, less the 0.02 eV that the coupling takes from the gap in r²SCAN on this structure."]}, "run_times": {"this_property": ["HSE06 single point with band energies (28 atoms, 8 k-points, bands at 4 k-points): 45 s on 32 vCPUs (AMD EPYC).", "r²SCAN single point (28 atoms, 12 k-points): 27 s on 4 vCPUs (AMD EPYC).", "r²SCAN single point (28 atoms, 54 k-points): 19 s on 16 vCPUs (AMD EPYC).", "r²SCAN single point with band energies (28 atoms, 12 k-points, bands at 47 k-points): 31 s on 16 vCPUs (AMD EPYC).", "r²SCAN single point with band energies (28 atoms, 12 k-points, bands at 4 k-points): 25 s on 4 vCPUs (AMD EPYC).", "r²SCAN+SOC single point with band energies (28 atoms, 12 k-points, with a search for the band edges over many further k-points): 41 s on 16 vCPUs (AMD EPYC).", "Together these used 52 vCPU-minutes.", "Of these, the runs added for a study of the band edges with spin–orbit coupling (methods run: r²SCAN, r²SCAN+SOC) used 28 vCPU-minutes.", "A calculation may also rest on runs that weren't added for it."]}}